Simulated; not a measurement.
{"formula": "LaNi4Cu", "space_group": "P-6m2", "property": "relaxed structure and formation energy", "method": {"name": "r²SCAN", "program": "dft", "known_error": "On magnetic metals in our tests, it missed measured formation enthalpies by 0.08 eV per atom and volumes by 2% on average. Its competing phases and elements may have used one too. Put on one zero, their energies agreed within 0.13 meV per atom in nine of ten, but about one magnetic run in fifty ended in another state."}, "notes": ["A learned potential took the relaxation's first steps, and DFT finished it. No distortion of lower symmetry was looked for, except any that an order of spins or orbitals brings, so the crystal may be unstable against one.", "The hull is built from a list of measured and predicted phases of these elements, in the same method. Most of those were relaxed by a learned potential and then loosely by DFT, which in a few left the potential's cell as it was.", "In our tests the cohesive energies of 22 transition metals missed by 0.4 eV per atom on average, and a compound carries its elements' errors in proportion.", "The states at the Fermi level are averaged over about 0.1 eV.", "A label such as Ni1 counts that element's sites, in the structure's order.", "The formation energy is relative to double hcp La, ferromagnetic fcc Ni and fcc Cu.", "The relaxed crystal is itself among the listed phases, one from the Materials Project."], "caution": "Some of these results are doubtful; see the notes after them.", "values": {"formation_energy_eV_per_atom": -0.224, "energy_above_hull_meV_per_atom": 2, "cohesive_energy_eV_per_atom": 4.63, "band_gap_eV": 0.0, "states_at_fermi_level_per_eV_per_atom": 0.74, "unenhanced_sommerfeld_coefficient_mJ_per_K2_per_mol_of_atoms": 1.75, "density_g_per_cm3": 8.51, "volume_Å3_per_atom": 14.21, "magnetic_order": "ferromagnetic", "kind_of_order_is_decided_in_this_method": true, "net_moment_μB_per_formula_unit": 1.04, "dimensions_of_bonding": 3, "is_polar": false, "nearest_neighbours_Å": {"Ni–Cu": 2.44, "Ni–Ni": 2.44, "La–Cu": 2.89}, "neighbours": {"La": "3 Cu at 2.89 Å, 15 Ni (3 at 2.89 and 12 at 3.18 Å) and 2 La at 3.93 Å", "Ni1": "6 Ni at 2.44 Å, 3 La at 2.89 Å and 3 Cu at 2.89 Å", "Ni2": "6 Ni (2 at 2.44, 2 at 2.49 and 2 at 2.51 Å), 2 Cu at 2.44 Å and 4 La at 3.18 Å [icosahedron]", "Cu": "9 Ni (6 at 2.44 and 3 at 2.89 Å) and 3 La at 2.89 Å"}, "shortest_distances_of_other_pairs_Å": {"Cu–Cu": 3.93}, "lowest_mixture_of_other_formulas": [{"formula": "LaNi5", "space_group": "P6/mmm", "share_of_atoms": 0.6, "formation_energy_eV_per_atom": -0.235, "structure_is_from": "the Materials Project"}, {"formula": "La2Ni5Cu5", "space_group": "Pmmm", "share_of_atoms": 0.4, "formation_energy_eV_per_atom": -0.212, "structure_is_from": "the Materials Project"}], "energy_above_that_mixture_meV_per_atom": 2}, "measured": ["Measured on LaNi4Cu (Haucke compound, P6/mmm): Sommerfeld coefficient 5.3 mJ/(K²·mol of atoms) (polycrystal, low-temperature calorimetry).", "Measured on LaNi4Cu (Haucke compound, P6/mmm): band gap 0 eV (a metal, no gap).", "Measured on LaNi4Cu (P6/mmm): formation enthalpy -143.1 kJ/mol (298 K).", "Measured on LaNi4Cu (P6/mmm): formation enthalpy -0.247 eV/atom (298 K, aluminum solution calorimetry)."], "structure": {"cell": {"a": 5.003, "c": 3.935}, "sites": [["La", "1a", 0, 0, 0], ["Ni", "1c", "1/3", "2/3", 0], ["Ni", "3k", 0.4993, 0.5007, 0.5], ["Cu", "1e", "2/3", "1/3", 0]], "relaxed_in": "r²SCAN", "before_relaxation": {"source": "a calculated one from the Materials Project", "space_group": "P-6m2", "cell": {"a": 4.992, "c": 3.94}, "sites": [["La", "1a", 0, 0, 0], ["Ni", "1c", "1/3", "2/3", 0], ["Ni", "3k", 0.499, 0.501, 0.5], ["Cu", "1e", "2/3", "1/3", 0]]}}, "notes_on_the_results": {"notes": ["Another structure of this formula, one built by analogy with a form of NdNi₄Cu, in space group Cmmm, lies 9 meV per atom above the crystal.", "DFT often gives a metal weak moments that the real one lacks, so this one's may not be real."]}, "run_times": {"relaxation_and_ground_state": ["r²SCAN single point, 5 runs (6 atoms): from 7 s (150 k-points, spin-polarised) to 50 s (1,300 k-points, spin-polarised) on 4 vCPUs (Intel Xeon), summing to 2.0 min.", "r²SCAN single point (12 atoms, 650 k-points, spin-polarised): 37 s on 16 vCPUs (AMD EPYC).", "r²SCAN relaxation (6 atoms, 640 k-points, spin-polarised, 4 steps): 76 s on 4 vCPUs (Intel Xeon Platinum 8259CL).", "r²SCAN relaxation (12 atoms, 650 k-points, spin-polarised, 5 steps): 44 s on 16 vCPUs (AMD EPYC).", "r²SCAN single point, 5 runs (spin-polarised, light settings): from 25 s to 6.3 min (both of those: 6 atoms, 640 k-points) on 4 vCPUs, summing to 16 min.", "r²SCAN single point (12 atoms, 384 k-points, spin-polarised, light settings): 13 min on 16 vCPUs (AMD EPYC).", "r²SCAN single point with band energies (6 atoms, 1,300 k-points, bands at 213 k-points, spin-polarised): 42 s on 4 vCPUs (Intel Xeon 6975P-C).", "Together these used 5.1 vCPU-hours."]}}